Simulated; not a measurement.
{"formula": "CuGaTeS", "space_group": "Cc", "property": "Seebeck coefficient against doping and temperature", "of": {"carriers": "electrons"}, "method": {"name": "Boltzmann equation at a constant relaxation time, on HSE06's bands with spin–orbit coupling, as our own script fitted them to its levels and r²SCAN's", "program": "The DFT code and BoltzTraP2 26.3.1", "known_error": "In our tests on 16 doped crystals with gaps under 1 eV in r²SCAN, it missed 66 measured coefficients by 20 μV/K in the median, and nine in ten by under 70."}, "notes": ["BoltzTraP2 interpolated the bands from 394 k-points that symmetry leaves distinct, and misses further points near the edges by about 2 meV.", "Each mass is that of one parabolic band with as many electrons and the same conductivity or Seebeck coefficient.", "The values without an axis are for grains of all orientations side by side. In so low a symmetry the axes are the conductivity's principal ones, which are found anew at each doping and temperature.", "While one sign of carrier conducts, the coefficient depends on how the relaxation time changes with energy, and not on its length. The second set of values has scattering in proportion to the density of states, which in doped crystals missed measurements by more, nearly always falling short, and sometimes had the wrong sign.", "Doping only moves the Fermi level in the static crystal's bands, which is crude at 10²¹ per cm³. Phonon drag and polarons are left out, and whether the crystal can be so doped or so heated isn't calculated.", "The remaining notes are on the crystal's structure and ground state.", "r²SCAN puts Cu's and Ag's filled d levels too high, so such a compound's gap is typically 0.6 to 1.1 eV too narrow, and can close."], "caution": "Some of these results are doubtful; see the notes after them.", "values": {"net_doping_per_cm3": [1e+18, 1e+19, 1e+20, 1e+21], "seebeck_coefficient_microvolt_per_K": {"300 K": [-254, -95, -49, null], "600 K": [-352, -174, -100, null], "900 K": [-441, -259, -155, null]}, "seebeck_coefficient_with_scattering_by_density_of_states_microvolt_per_K": {"300 K": [-206, -57, 14, null], "600 K": [-287, -106, 18, null], "900 K": [-343, -154, -7, null]}, "seebeck_coefficient_by_axis_microvolt_per_K": {"best conducting": {"300 K": [-254, -96, -52, null], "600 K": [-354, -177, -106, null], "900 K": [-447, -265, -162, null]}, "second": {"300 K": [-256, -96, -52, null], "600 K": [-354, -176, -102, null], "900 K": [-443, -261, -154, null]}, "third": {"300 K": [-254, -94, -38, null], "600 K": [-348, -168, -88, null], "900 K": [-431, -247, -145, null]}}, "conductivity_over_relaxation_time_1e18_per_ohm_m_s": {"300 K": [0.17, 1.6, 11, null], "600 K": [0.15, 1.5, 10, null], "900 K": [0.13, 1.2, 8.9, null]}, "conductivity_over_relaxation_time_by_axis_1e18_per_ohm_m_s": {"best conducting": {"300 K": [0.2, 1.8, 13, null], "600 K": [0.18, 1.7, 12, null], "900 K": [0.15, 1.5, 11, null]}, "second": {"300 K": [0.16, 1.5, 11, null], "600 K": [0.15, 1.4, 10, null], "900 K": [0.13, 1.2, 8.8, null]}, "third": {"300 K": [0.15, 1.4, 8.0, null], "600 K": [0.14, 1.3, 7.6, null], "900 K": [0.11, 1.0, 6.8, null]}}, "undoped_seebeck_coefficient_microvolt_per_K": {"900 K": -548}, "undoped_seebeck_coefficient_with_scattering_by_density_of_states_microvolt_per_K": {"900 K": -856}, "undoped_seebeck_coefficient_by_axis_microvolt_per_K": {"best conducting": {"900 K": -593}, "second": {"900 K": -578}, "third": {"900 K": -456}}, "undoped_conductivity_over_relaxation_time_1e18_per_ohm_m_s": {"900 K": 0.00025}, "undoped_conductivity_over_relaxation_time_by_axis_1e18_per_ohm_m_s": {"best conducting": {"900 K": 0.00029}, "second": {"900 K": 0.00024}, "third": {"900 K": 0.00022}}, "undoped_carriers_of_each_sign_per_cm3": {"900 K": 1500000000000000.0}, "fermi_level_above_the_conduction_band_bottom_eV": {"300 K": [-0.01, 0.1, 0.34, null], "600 K": [-0.08, 0.07, 0.31, null], "900 K": [-0.18, 0.01, 0.26, null]}, "conductivity_mass_in_electron_masses": {"300 K": [0.17, 0.18, 0.27, null], "600 K": [0.18, 0.19, 0.28, null], "900 K": [0.22, 0.23, 0.32, null]}, "seebeck_mass_in_electron_masses": {"300 K": [0.15, 0.16, 0.35, null], "600 K": [0.17, 0.18, 0.39, null], "900 K": [0.22, 0.24, 0.46, null]}, "highest_power_factor_over_relaxation_time_1e10_W_per_m_K2_s": {"300 K": 5.9, "600 K": 24, "900 K": 46}, "doping_at_that_power_factor_per_cm3": {"300 K": 4e+20, "600 K": 4e+20, "900 K": 6e+20}, "seebeck_coefficient_at_that_power_factor_microvolt_per_K": {"300 K": -46, "600 K": -88, "900 K": -115}, "with_a_coefficient_of_at_least_100_microvolt_per_K": {"highest_power_factor_over_relaxation_time_1e10_W_per_m_K2_s": {"300 K": 1.5, "600 K": 9.7}, "doping_at_that_power_factor_per_cm3": {"300 K": 5e+18, "600 K": 1e+20}, "seebeck_coefficient_at_that_power_factor_microvolt_per_K": {"300 K": -130, "600 K": -100}}, "gap_of_these_bands_eV": 1.55}, "structure": {"cell": {"a": 8.021, "b": 8.025, "c": 6.854, "beta": 124.91}, "sites": [["Cu", "4a", 0, 0.1517, 0], ["Ga", "4a", 0.0433, 0.3916, 0.4996], ["Te", "4a", 0.1456, 0.1189, 0.7502], ["S", "4a", 0.1524, 0.3752, 0.2495]], "relaxed_in": "r²SCAN", "starting_structure": "a calculated one from the Open Quantum Materials Database"}, "ground_state": {"method": "r²SCAN", "program": "dft", "energy_above_hull_meV_per_atom": 40, "magnetic_order": "none"}, "notes_on_the_results": {"notes": ["The bands are r²SCAN's, corrected by a fit to HSE06's own levels at 40 k-points. Near the edges the fit misses a point that is left out of it by about 5 meV, on average.", "The bands have a gap of 1.55 eV, against a gap of 0.89 eV in r²SCAN with spin–orbit coupling.", "Within 0.3 eV of their bottom, the conduction bands have minima at Γ (one valley), at the zone-boundary point k = (0, 1, 0) (one valley, in one spin–orbit branch, 0.27 eV higher) and at the zone-boundary point k = (0, 1, 0) (one valley, in one spin–orbit branch, 0.29 eV higher). Here k is in the reciprocal axes of the conventional cell. Valleys with a barrier of under 15 meV between them count as one. Where the coupling parts the spins, a valley that is named for a point may lie beside it.", "The undoped values hang on the gap, and the coefficient above all on the assumption that electrons and holes have the same relaxation time. At 900 K they hold only for a perfect crystal, since a real one's defects can outnumber so few carriers. At 900 K the coefficient can be tens of μV/K off, since the sums count no state over 18 kT from the Fermi level. At 300 and 600 K the gap is too wide for the sums to give them.", "A null Seebeck coefficient at one doping is where the Fermi level would lie over 0.5 eV beyond the gap, which wasn't calculated.", "The highest power factor is sought among the dopings of 10¹⁷ to 10²¹ per cm³ that give the coefficient the carriers' own sign, and leave the Fermi level within 0.5 eV of the gap. At 300, 600 and 900 K it is still rising at one of those limits. At 300 and 600 K its coefficient is under 100 μV/K in size, so the carriers' own conduction of heat would leave a poor thermoelectric."]}, "run_times": {"this_property": ["r²SCAN+SOC single point with band energies, 8 runs (8 atoms, 5×5×5 k-mesh): from 17 s (bands at 10 k-points) to 38 s (bands at 106 k-points) on 16 vCPUs (AMD EPYC), summing to 3.6 min.", "Gaussian-process model of a hybrid's correction to the bands, 3 runs: 2 to 3 s each on 4 vCPUs (AMD EPYC), summing to 7 s.", "HSE06+SOC single point with band energies, 2 runs (8 atoms, 3×3×3 k-mesh, light settings): 1.8 min (bands at 12 k-points) and 2.5 min (bands at 18 k-points) on 16 vCPUs (AMD EPYC).", "BoltzTraP2, band interpolation and Boltzmann transport (8 atoms, 16 bands, 394 irreducible k-points): 28 s on 4 vCPUs (AMD EPYC).", "BoltzTraP2, band interpolation and search for valleys (8 atoms, 16 bands, 394 irreducible k-points): 20 s on 4 vCPUs (AMD EPYC).", "Together these used 2.2 vCPU-hours."]}}